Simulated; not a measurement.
{"formula": "BiRe2O6", "space_group": "C2/c", "property": "plasma frequency and Fermi velocity", "method": {"name": "r²SCAN", "program": "The DFT code and BoltzTraP2 26.3.1", "known_error": "In our tests on 28 metals, its plasma frequencies missed the measured ones by 13% in the median and were mostly too high, most of all in the magnets Fe and FeSn, at 1.7 and 2.6 times the measured."}, "notes": ["BoltzTraP2 interpolated the bands from 704 irreducible k-points. The sums over the Fermi surface are at 300 K, without spin–orbit coupling. The plasma frequency is Drude's, unscreened. All electrons are taken to have one mean free path λ, which isn't calculated. Correlations that make electrons heavier are left out."], "values": {"plasma_frequency_eV": 2.41, "rms_fermi_velocity_1e5_m_per_s": 3.35, "resistivity_times_mean_free_path_1e-16_ohm_m2": 30.2, "lowest_plasma_frequency_eV": 0.76, "highest_plasma_frequency_eV": 2.91, "resistivity_times_mean_free_path_along_best_axis_1e-16_ohm_m2": 19.5, "resistivity_times_mean_free_path_along_worst_axis_1e-16_ohm_m2": 259}, "structure": {"cell": {"a": 16.089, "b": 4.93, "c": 5.534, "beta": 92.3}, "sites": [["Bi", "4e", 0, 0.2241, 0.25], ["Re", "8f", 0.1817, 0.265, 0.8897], ["O", "8f", 0.0709, 0.096, 0.9175], ["O", "8f", 0.1397, 0.4738, 0.614], ["O", "8f", 0.2157, 0.0201, 0.1694]], "relaxed_in": "r²SCAN", "starting_structure": "a calculated one from the Materials Project"}, "ground_state": {"method": "r²SCAN", "program": "dft", "energy_above_hull_meV_per_atom": 0, "magnetic_order": "none"}, "notes_on_the_results": {"notes": ["The plasma frequency is 2.91 eV at 2° from c, 2.90 along b and 0.76 at 2° from the normal to the bc plane, with a root mean square of 2.41. On their own k-mesh, these sums have 0.24 states per eV and atom at the Fermi level.", "The resistivity times λ is 19.5 × 10⁻¹⁶ Ω m² along b, 22.6 along c and 259 normal to the bc plane, with a harmonic mean of 30.2."]}, "run_times": {"this_property": ["r²SCAN single point with band energies, 5 runs (18 atoms, 192 k-points): from 13 s (bands at 112 k-points) to 39 s (bands at 704 k-points) on 16 vCPUs (AMD EPYC), summing to 1.9 min.", "BoltzTraP2, band interpolation and Boltzmann transport, 3 runs (18 atoms, 5 bands): from 2 s (262 irreducible k-points) to 3 s (704 irreducible k-points) on 4 vCPUs (AMD EPYC), summing to 8 s.", "Together these used 30 vCPU-minutes."]}}